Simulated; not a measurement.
{"formula": "Ho5Re2O12", "space_group": "C2/m", "property": "electric field gradients and quadrupole couplings", "method": {"name": "r²SCAN", "program": "our DFT code", "known_error": "In our tests on 74 crystals, none a known magnet or with a U, 83 quadrupole couplings lay typically 10% from the measured ones, but small ones can be far off, and in four salts with nearly degenerate d orbitals Fe's Mössbauer splittings were mostly 1.6 to 3 times too large."}, "notes": ["The gradients are for atoms at rest. Vzz is the tensor's principal value of largest size. A coupling is the size of eQVzz/h, for the isotope's tabulated quadrupole moment Q (Stone, IAEA, INDC(NDS)-0833, 2021). A site's number counts its element's sites in the structure's order. The gradients are calculated with harder PAW data than usual, which can change the gradients at elements other than Re by about a tenth.", "Spin–orbit coupling is left out, which can move the gradients at and beside Re. In our tests it moved some heavy elements' by next to nothing, and Bi's in Bi₂Se₃ by over half.", "The gradients are those of the magnetic state, whose order, uneven filling of the orbitals or slight distortion can give a site a gradient or an asymmetry that the structure's symmetry forbids. Where it makes a site's atoms differ, the largest is given. An NQR line leaves out the hyperfine field of that order, which would split it.", "Any hyperfine field from the 4f moments of Ho is left out.", "The remaining notes are on the crystal's structure and ground state.", "Ho is calculated as trivalent, with its 4f electrons held in the core, so their moment and levels are left out. Its PAW file is pslibrary's, regenerated with an added f projector that was set by agreement with VASP.", "The ground state's band edges weren't searched for again with spin–orbit coupling, so its gap with that may be too wide. The ground state's two gaps alone don't show whether spin–orbit coupling has inverted the bands.", "The ground state's values with spin–orbit coupling are our DFT code's without it, plus the changes that VASP finds in r²SCAN, since our DFT code can't add it with our PAW files that hold 4f electrons in the core.", "r²SCAN can choose the wrong magnetic order, or give one to a crystal that really has none."], "caution": "Some of these results are doubtful; see the notes after them.", "structure": {"cell": {"a": 12.307, "b": 5.594, "c": 7.457, "beta": 107.94}, "sites": [["Ho", "2a", 0, 0, 0], ["Ho", "4i", 0.3034, 0, 0.1413], ["Ho", "4i", 0.3143, 0, 0.6752], ["Re", "4h", 0, 0.2132, 0.5], ["O", "4i", -0.0013, 0, 0.7066], ["O", "4i", 0.4989, 0, 0.3224], ["O", "8j", 0.154, 0.2521, 0.0736], ["O", "8j", 0.1651, 0.2532, 0.5844]], "relaxed_in": "r²SCAN", "starting_structure": "a measured one from the Crystallography Open Database"}, "values": {"sites": {"Ho1": {"Vzz_1e21_V_per_m2": null}, "Ho2": {"Vzz_1e21_V_per_m2": null}, "Ho3": {"Vzz_1e21_V_per_m2": null}, "Re": {"Vzz_1e21_V_per_m2": 22.4, "asymmetry": 0.56, "Vzz_axis": "along c", "isotope": "187Re", "quadrupole_coupling_size_MHz": 1050, "highest_NQR_line_MHz": 299}, "O1": {"Vzz_1e21_V_per_m2": -6.51, "asymmetry": 0.37, "isotope": "17O", "quadrupole_coupling_size_MHz": 4.03, "highest_NQR_line_MHz": 1.18}, "O2": {"Vzz_1e21_V_per_m2": 5.2, "asymmetry": 0.62, "isotope": "17O", "quadrupole_coupling_size_MHz": 3.22, "highest_NQR_line_MHz": 0.906}, "O3": {"Vzz_1e21_V_per_m2": -1.54, "asymmetry": 0.35, "isotope": "17O", "quadrupole_coupling_size_MHz": 0.953, "highest_NQR_line_MHz": 0.279}, "O4": {"Vzz_1e21_V_per_m2": -3.94, "asymmetry": 0.7, "isotope": "17O", "quadrupole_coupling_size_MHz": 2.44, "highest_NQR_line_MHz": 0.678}}}, "ground_state": {"method": "r²SCAN", "program": "our DFT code", "energy_above_hull_meV_per_atom": 0, "magnetic_order_without_4f_moments": "ferromagnetic", "kind_of_order_is_decided_in_this_method": false}, "notes_on_the_results": {"notes": ["In 10²¹ V/m², Vzz comes out as +19.6 (asymmetry 0.50) at Ho1, −5.44 (asymmetry 0.51) at Ho2 and −8.32 (asymmetry 0.62) at Ho3. That isn't given as a value, since the 4f electrons are frozen as a round shell, which leaves out their own gradient.", "By Löwdin's projections, Re's d orbitals hold 4.97 electrons, and dxy + dx²−y² − (dxz + dyz)/2 − dz² is +0.17, with z along the axis of Vzz. These counts move charge from anions to cations, so they compare only between sites with like neighbours, and to about 0.03 electron. A positive imbalance makes Vzz more positive, but uneven p orbitals, which aren't counted, often outweigh it.", "The remaining notes are on the crystal's structure and ground state.", "The magnetic order is undecided, since the lowest states are too close to rank with confidence.", "In r²SCAN, a gap as narrow as this crystal's is often half the real one, or less."]}, "run_times": {"this_property": ["Our DFT code, r²SCAN single point with electric field gradients, 2 runs (19 atoms, spin-polarised, 800 eV cutoff): 1.9 min (405 k-points) and 4.0 min (972 k-points) on 16 vCPUs (AMD EPYC).", "Our DFT code, r²SCAN single point (19 atoms, 405 k-points, spin-polarised): 61 s on 16 vCPUs (AMD EPYC).", "Together these used 1.8 vCPU-hours."]}}